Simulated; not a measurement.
{"formula": "Y2NiAu", "space_group": "Amm2", "property": "optical response and colour of a metal", "method": {"name": "r²SCAN", "program": "dft", "known_error": "In our tests on 21 metals, its reflectance near 633 nm missed the measured one by 4 percentage points in the median, but by 19 to 28 in copper, TiN and AuAl₂, and in an earlier test by 38 in VN."}, "notes": ["The spectrum is that of independent particles, without local fields or spin–orbit coupling. The free electrons' damping isn't calculated, but taken as 0.1 eV. The transitions between bands are smeared by 0.1 eV, and their lifetimes, which would smooth peaks and dips, are left out.", "A reflectance is a flat surface's at normal incidence, and the colour is that of its mirror reflection in daylight. They and ε are means over polarisations. The film is free-standing and has that mean ε, and the sunlight is AM1.5G. The sphere is far smaller than the wavelength, and a value for a range is a mean over photon energy.", "r²SCAN puts the filled d bands of Au too high, so any transitions from them begin too low, in a true metal by some tenths of an eV.", "The lowest plasmon is taken as the first energy at which ε₁ rises through zero with an ε₂ under 2, or under 5 if that zero is sharp. The strongest peak of energy loss can lie far higher. Over 8 eV ε₁ often grazes zero, so the plasmon can be many eV wide, and another zero could have counted. Its energy hasn't been tested against measurement."], "structure": {"cell": {"a": 4.461, "b": 3.803, "c": 10.409}, "sites": [["Y", "2a", 0, 0, 0], ["Y", "2b", 0.5, 0, 0.2798], ["Ni", "2a", 0, 0, 0.7205], ["Au", "2b", 0.5, 0, 0.5641]], "relaxed_in": "r²SCAN", "starting_structure": "a calculated one from the Alexandria database"}, "values": {"unscreened_plasma_energy_of_free_electrons_eV": 4.11, "least_unscreened_plasma_energy_over_polarisations_eV": 3.16, "polarisation_of_plasmon_and_onset": "along a", "lowest_plasmon_eV": 12.38, "interband_onset_eV": null, "reflectance_percent": {"450 nm": 53, "550 nm": 60, "633 nm": 56, "650 nm": 57}, "permittivity_at_633_nm": {"ε1": -4.0, "ε2": 17}, "interband_ε2": {"0.5 eV": 50, "0.75 eV": 58, "1 eV": 32, "1.25 eV": 25, "1.5 eV": 20, "2 eV": 17, "3 eV": 8.0, "5 eV": 5.0}, "plasmonic_quality_−ε1/ε2_at_633_nm": 0.23, "colour_CIELAB": {"L*": 81, "a*": -3, "b*": 5, "C*": 6}, "sunlight_absorbed_by_an_opaque_piece_percent": 38, "daylight_through_a_10_nm_film_percent": 28, "width_of_hyperbolic_range_eV": 0.0, "absorption_of_a_small_sphere_in_water_um2_per_um3": {"400 to 700 nm": 23, "700 to 1350 nm": 6.1}, "mean_interband_ε2_from_800_to_2500_nm": 37}, "ground_state": {"method": "r²SCAN", "program": "dft", "energy_above_hull_meV_per_atom": 26, "magnetic_order": "none"}, "notes_on_the_results": {"notes": ["The free electrons' plasma energy is 4.11 eV (4.6 along a, 4.4 along b and 3.2 along c). The plasmon is given for light polarised along a, where the crystal conducts best. That polarisation's ε₁ first rises through zero at 3.89 eV, but with an ε₂ of 6.5 that is too damped to count as a plasmon. The lowest zero that is sharp, or has little loss, is the plasmon at 12.38 eV.", "Up to 8 eV, the mean ε₂ of the transitions between bands has a local peak of 6.2 at 5.4 eV. For light polarised along a, the ε₂ of the transitions between bands is already over 1 at 0.3 eV, the lowest energy that is looked at, so no onset is given. A clear window, in which it stays under 1 just above the plasmon, is looked for only where the plasmon lies under 5 eV.", "At 633 nm, depending on the polarisation, it reflects 53% along a, 59% along b and 58% along c, a contrast of 5 points by the unrounded values.", "The absorption of a small sphere of it in water has no strong, clear peak between 0.5 and 5 eV, but rises to 62 μm² per μm³ by 5 eV. The sphere's plasmon needs ε₁ near −3.5 and a small ε₂.", "From 3.89 eV to 4.97 eV, ε₁ is negative for one polarisation and positive for another, and that is the widest of several such stretches. But to count as hyperbolic it has to be larger in size than ε₂ in both, and no such range is 0.05 eV wide. Within that stretch it comes nearest at 4.56 eV, where ε is −2.0 + 5.7i along a, 1.6 + 4.3i along b and −1.3 + 4.9i along c."]}, "run_times": {"this_property": ["r²SCAN single point with independent-particle optics (4 atoms, 756 k-points, 378-point k-mesh for the optics, 72 bands, k·p interpolation between the k-points): 72 s on 4 vCPUs (AMD EPYC)."]}}